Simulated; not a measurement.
{"series": "Core levels after adsorption of aniline on the bare nonpolar faces of hexagonal semiconductors", "what_changes": "the compound", "about": "These values are gathered from the members' own records, and the series may have further members that aren't given here. A pair of members is compared in the methods that have both. The methods disagree on it if two put it in opposite orders, each by more than any stated margin, and it's otherwise too close to tell if one is within that margin. Signs are counted likewise. A percentage is null where the mean size is within the margin. Agreement between methods doesn't show that they're right.", "quantities": [{"quantity": "N 1s binding energy from the clean face's vacuum level, in eV", "methods_and_checks": ["Plane-wave PAW DFT in VASP 6.6.1, as the difference of total energies with and without a core hole, corrected on a surface for the hole's periodic images. Each functional takes the same structure, which r²SCAN+rVV10 in our DFT code relaxed, mostly from a learned potential's proposal. Each element's binding energies are tied to one measured line, so the functionals' agreement on their size shows little, and it's their changes between members that test them. The runs have a frozen core, and on our test molecules r²SCAN's 2p shifts of Al, Si, P and S were on average 6 to 7% larger than all-electron PySCF's, by up to 0.6 eV, and some metals' were off by as large a share or more. A small shift whose initial- and final-state parts nearly cancel can be off by a larger one. A member with unlike atoms of an element gives the sort that its note names. Unless the quantity names an element, that atom can be of another element from one member to the next, as the one that binds comes first. Outside metals each face has its own zero, its vacuum level, so a change of binding energy between faces includes that of their potentials, and spectra wouldn't show it as it stands. Members can differ in their site and coverage, and their own records have the known errors."], "members": [{"member": "bare 4H-SiC(11-20)", "note": "1s of N in aniline, bonded to 2 H and C, and to Si of the surface", "r²SCAN": 405.72, "HSE06": 405.79, "PBEsol": 405.72}, {"member": "bare AlN(10-10)", "note": "1s of N in aniline, bonded to 2 H and C, and to Al of the surface; its sort is unchecked against measurements", "r²SCAN": 405.79, "HSE06": 405.83, "PBEsol": 405.75}, {"member": "bare GaN(10-10)", "note": "1s of N in aniline, bonded to 2 H and C, and to Ga of the surface; its sort is unchecked against measurements", "r²SCAN": 405.76, "HSE06": 405.8, "PBEsol": 405.73}], "agreement": {"margin": 0.1, "all methods": {"on_each_member's_sign": {"agree": 3, "disagree": 0}, "on_each_pair's_order": {"agree": 0, "disagree": 0, "too_close_to_tell": 3}}, "HSE06 against r²SCAN": {"on_each_member's_sign": {"agree": 3, "disagree": 0}, "on_each_pair's_order": {"agree": 0, "disagree": 0, "too_close_to_tell": 3}, "mean_difference": 0.05, "mean_absolute_difference_as_percent_of_the_mean_size": 0.0, "mean_absolute_difference_in_changes_between_members_as_percent_of_their_mean_size": null}, "PBEsol against r²SCAN": {"on_each_member's_sign": {"agree": 3, "disagree": 0}, "on_each_pair's_order": {"agree": 0, "disagree": 0, "too_close_to_tell": 3}, "mean_difference": -0.0233, "mean_absolute_difference_as_percent_of_the_mean_size": 0.0, "mean_absolute_difference_in_changes_between_members_as_percent_of_their_mean_size": null}}}, {"quantity": "shift from free aniline's N bonded to 2 H and C, in eV", "methods_and_checks": ["Plane-wave PAW DFT in VASP 6.6.1, as the difference of total energies with and without a core hole, corrected on a surface for the hole's periodic images. Each functional takes the same structure, which r²SCAN+rVV10 in our DFT code relaxed, mostly from a learned potential's proposal. Each element's binding energies are tied to one measured line, so the functionals' agreement on their size shows little, and it's their changes between members that test them. The runs have a frozen core, and on our test molecules r²SCAN's 2p shifts of Al, Si, P and S were on average 6 to 7% larger than all-electron PySCF's, by up to 0.6 eV, and some metals' were off by as large a share or more. A small shift whose initial- and final-state parts nearly cancel can be off by a larger one. A member with unlike atoms of an element gives the sort that its note names. Unless the quantity names an element, that atom can be of another element from one member to the next, as the one that binds comes first. Outside metals each face has its own zero, its vacuum level, so a change of binding energy between faces includes that of their potentials, and spectra wouldn't show it as it stands. Members can differ in their site and coverage, and their own records have the known errors."], "members": [{"member": "bare 4H-SiC(11-20)", "note": "1s of N in aniline, bonded to 2 H and C, and to Si of the surface; counted from free aniline's N bonded to 2 H and C", "r²SCAN": 0.44, "HSE06": 0.51, "PBEsol": 0.41}, {"member": "bare AlN(10-10)", "note": "1s of N in aniline, bonded to 2 H and C, and to Al of the surface; counted from free aniline's N bonded to 2 H and C; its sort is unchecked against measurements", "r²SCAN": 0.51, "HSE06": 0.55, "PBEsol": 0.44}, {"member": "bare GaN(10-10)", "note": "1s of N in aniline, bonded to 2 H and C, and to Ga of the surface; counted from free aniline's N bonded to 2 H and C; its sort is unchecked against measurements", "r²SCAN": 0.47, "HSE06": 0.52, "PBEsol": 0.42}], "agreement": {"margin": 0.1, "all methods": {"on_each_member's_sign": {"agree": 3, "disagree": 0}, "on_each_pair's_order": {"agree": 0, "disagree": 0, "too_close_to_tell": 3}}, "HSE06 against r²SCAN": {"on_each_member's_sign": {"agree": 3, "disagree": 0}, "on_each_pair's_order": {"agree": 0, "disagree": 0, "too_close_to_tell": 3}, "mean_difference": 0.0533, "mean_absolute_difference_as_percent_of_the_mean_size": 11.3, "mean_absolute_difference_in_changes_between_members_as_percent_of_their_mean_size": null}, "PBEsol against r²SCAN": {"on_each_member's_sign": {"agree": 3, "disagree": 0}, "on_each_pair's_order": {"agree": 0, "disagree": 0, "too_close_to_tell": 3}, "mean_difference": -0.05, "mean_absolute_difference_as_percent_of_the_mean_size": 10.6, "mean_absolute_difference_in_changes_between_members_as_percent_of_their_mean_size": null}}}, {"quantity": "C 1s binding energy from the clean face's vacuum level, in eV", "methods_and_checks": ["Plane-wave PAW DFT in VASP 6.6.1, as the difference of total energies with and without a core hole, corrected on a surface for the hole's periodic images. Each functional takes the same structure, which r²SCAN+rVV10 in our DFT code relaxed, mostly from a learned potential's proposal. Each element's binding energies are tied to one measured line, so the functionals' agreement on their size shows little, and it's their changes between members that test them. The runs have a frozen core, and on our test molecules r²SCAN's 2p shifts of Al, Si, P and S were on average 6 to 7% larger than all-electron PySCF's, by up to 0.6 eV, and some metals' were off by as large a share or more. A small shift whose initial- and final-state parts nearly cancel can be off by a larger one. A member with unlike atoms of an element gives the sort that its note names. Unless the quantity names an element, that atom can be of another element from one member to the next, as the one that binds comes first. Outside metals each face has its own zero, its vacuum level, so a change of binding energy between faces includes that of their potentials, and spectra wouldn't show it as it stands. Members can differ in their site and coverage, and their own records have the known errors."], "members": [{"member": "bare 4H-SiC(11-20)", "note": "1s of C in aniline, bonded to 2 C and N, and to C of the surface", "r²SCAN": 292.01, "HSE06": 292.14, "PBEsol": 292.1}, {"member": "bare AlN(10-10)", "note": "1s of C in aniline, bonded to 2 C and N; its own record has a doubt; its sort is unchecked against measurements. Its energy was slow to settle, probably as electrons drifted into a level that the hole pulls down, so every functional's value may include some or all of that transfer. Its values, but for PBEsol's, are from a second start, which stops sooner, with less transfer of electrons, and where a transfer is real the first may be the better.", "HSE06": 291.66, "PBEsol": 291.53}, {"member": "bare GaN(10-10)", "note": "1s of C in aniline, bonded to 2 C and N; its own record has a doubt; its sort is unchecked against measurements. Its energy was slow to settle, probably as electrons drifted into a level that the hole pulls down, so every functional's value may include some or all of that transfer.", "HSE06": 291.52, "PBEsol": 291.4}]}, {"quantity": "shift from free aniline's C bonded to N and 2 C, in eV", "methods_and_checks": ["Plane-wave PAW DFT in VASP 6.6.1, as the difference of total energies with and without a core hole, corrected on a surface for the hole's periodic images. Each functional takes the same structure, which r²SCAN+rVV10 in our DFT code relaxed, mostly from a learned potential's proposal. Each element's binding energies are tied to one measured line, so the functionals' agreement on their size shows little, and it's their changes between members that test them. The runs have a frozen core, and on our test molecules r²SCAN's 2p shifts of Al, Si, P and S were on average 6 to 7% larger than all-electron PySCF's, by up to 0.6 eV, and some metals' were off by as large a share or more. A small shift whose initial- and final-state parts nearly cancel can be off by a larger one. A member with unlike atoms of an element gives the sort that its note names. Unless the quantity names an element, that atom can be of another element from one member to the next, as the one that binds comes first. Outside metals each face has its own zero, its vacuum level, so a change of binding energy between faces includes that of their potentials, and spectra wouldn't show it as it stands. Members can differ in their site and coverage, and their own records have the known errors."], "members": [{"member": "bare 4H-SiC(11-20)", "note": "1s of C in aniline, bonded to 2 C and N, and to C of the surface; counted from free aniline's C bonded to N and 2 C", "r²SCAN": 0.67, "HSE06": 0.73, "PBEsol": 0.69}, {"member": "bare AlN(10-10)", "note": "1s of C in aniline, bonded to 2 C and N; counted from free aniline's C bonded to N and 2 C; its own record has a doubt; its sort is unchecked against measurements. Its energy was slow to settle, probably as electrons drifted into a level that the hole pulls down, so every functional's value may include some or all of that transfer. Its values, but for PBEsol's, are from a second start, which stops sooner, with less transfer of electrons, and where a transfer is real the first may be the better.", "HSE06": 0.25, "PBEsol": 0.13}, {"member": "bare GaN(10-10)", "note": "1s of C in aniline, bonded to 2 C and N; counted from free aniline's C bonded to N and 2 C; its own record has a doubt; its sort is unchecked against measurements. Its energy was slow to settle, probably as electrons drifted into a level that the hole pulls down, so every functional's value may include some or all of that transfer.", "HSE06": 0.11, "PBEsol": 0.0}]}, {"quantity": "shift from free aniline's C bonded to H and 2 C, in eV", "methods_and_checks": ["Plane-wave PAW DFT in VASP 6.6.1, as the difference of total energies with and without a core hole, corrected on a surface for the hole's periodic images. Each functional takes the same structure, which r²SCAN+rVV10 in our DFT code relaxed, mostly from a learned potential's proposal. Each element's binding energies are tied to one measured line, so the functionals' agreement on their size shows little, and it's their changes between members that test them. The runs have a frozen core, and on our test molecules r²SCAN's 2p shifts of Al, Si, P and S were on average 6 to 7% larger than all-electron PySCF's, by up to 0.6 eV, and some metals' were off by as large a share or more. A small shift whose initial- and final-state parts nearly cancel can be off by a larger one. A member with unlike atoms of an element gives the sort that its note names. Unless the quantity names an element, that atom can be of another element from one member to the next, as the one that binds comes first. Outside metals each face has its own zero, its vacuum level, so a change of binding energy between faces includes that of their potentials, and spectra wouldn't show it as it stands. Members can differ in their site and coverage, and their own records have the known errors."], "members": [{"member": "bare 4H-SiC(11-20)", "note": "1s of C in aniline, bonded to H and 2 C, and to Si of the surface; counted from free aniline's C bonded to H and 2 C (the one at 289.69 eV in r²SCAN, 1.39 and 1.39 Å from its heavy neighbours). Of its like atoms that share a line, only the one with the hole gives the shift. They differ in the gas, so a step to another member can include a change of atom.", "r²SCAN": -0.27, "HSE06": -0.27, "PBEsol": -0.2}, {"member": "bare AlN(10-10)", "note": "1s of C in aniline, bonded to H and 2 C; counted from free aniline's C bonded to H and 2 C (the one at 289.86 eV in r²SCAN, 1.39 and 1.40 Å from its heavy neighbours); its sort is unchecked against measurements. Of its like atoms that share a line, only the one with the hole gives the shift. They differ in the gas, so a step to another member can include a change of atom.", "r²SCAN": 0.47, "HSE06": 0.5, "PBEsol": 0.37}, {"member": "bare GaN(10-10)", "note": "1s of C in aniline, bonded to H and 2 C; counted from free aniline's C bonded to H and 2 C (the one at 289.86 eV in r²SCAN, 1.39 and 1.40 Å from its heavy neighbours); its sort is unchecked against measurements. Of its like atoms that share a line, only the one with the hole gives the shift. They differ in the gas, so a step to another member can include a change of atom.", "r²SCAN": 0.36, "HSE06": 0.39, "PBEsol": 0.27}], "agreement": {"margin": 0.1, "all methods": {"on_each_member's_sign": {"agree": 3, "disagree": 0}, "on_each_pair's_order": {"agree": 2, "disagree": 0, "too_close_to_tell": 1}}, "HSE06 against r²SCAN": {"on_each_member's_sign": {"agree": 3, "disagree": 0}, "on_each_pair's_order": {"agree": 3, "disagree": 0}, "mean_difference": 0.02, "mean_absolute_difference_as_percent_of_the_mean_size": 5.5, "mean_absolute_difference_in_changes_between_members_as_percent_of_their_mean_size": 4.1}, "PBEsol against r²SCAN": {"on_each_member's_sign": {"agree": 3, "disagree": 0}, "on_each_pair's_order": {"agree": 2, "disagree": 0, "too_close_to_tell": 1}, "mean_difference": -0.04, "mean_absolute_difference_as_percent_of_the_mean_size": 23.6, "mean_absolute_difference_in_changes_between_members_as_percent_of_their_mean_size": 23.0}}}, {"quantity": "shift from the substrate's own line, of a surface atom that the species has changed, in eV", "methods_and_checks": ["Plane-wave PAW DFT in VASP 6.6.1, as the difference of total energies with and without a core hole, corrected on a surface for the hole's periodic images. Each functional takes the same structure, which r²SCAN+rVV10 in our DFT code relaxed, mostly from a learned potential's proposal. Each element's binding energies are tied to one measured line, so the functionals' agreement on their size shows little, and it's their changes between members that test them. The runs have a frozen core, and on our test molecules r²SCAN's 2p shifts of Al, Si, P and S were on average 6 to 7% larger than all-electron PySCF's, by up to 0.6 eV, and some metals' were off by as large a share or more. A small shift whose initial- and final-state parts nearly cancel can be off by a larger one. A member with unlike atoms of an element gives the sort that its note names. Unless the quantity names an element, that atom can be of another element from one member to the next, as the one that binds comes first. Outside metals each face has its own zero, its vacuum level, so a change of binding energy between faces includes that of their potentials, and spectra wouldn't show it as it stands. Members can differ in their site and coverage, and their own records have the known errors."], "members": [{"member": "bare 4H-SiC(11-20)", "note": "2p3/2 of surface Si bonded to 3 C, and to C of the species; the mean of 1 at -0.79 and 1 at -0.22 in r²SCAN", "r²SCAN": -0.51, "HSE06": -0.51, "PBEsol": -0.47}, {"member": "bare AlN(10-10)", "note": "2p3/2 of surface Al bonded to 3 N, and to N of the species; its sort is unchecked against measurements", "r²SCAN": 0.32, "HSE06": 0.35, "PBEsol": 0.3}, {"member": "bare GaN(10-10)", "note": "2p3/2 of surface Ga bonded to 3 N, and to N of the species; its sort is unchecked against measurements", "r²SCAN": 0.33, "HSE06": 0.36, "PBEsol": 0.3}], "agreement": {"margin": 0.1, "all methods": {"on_each_member's_sign": {"agree": 3, "disagree": 0}, "on_each_pair's_order": {"agree": 2, "disagree": 0, "too_close_to_tell": 1}}, "HSE06 against r²SCAN": {"on_each_member's_sign": {"agree": 3, "disagree": 0}, "on_each_pair's_order": {"agree": 2, "disagree": 0, "too_close_to_tell": 1}, "mean_difference": 0.02, "mean_absolute_difference_as_percent_of_the_mean_size": 5.2, "mean_absolute_difference_in_changes_between_members_as_percent_of_their_mean_size": 3.6}, "PBEsol against r²SCAN": {"on_each_member's_sign": {"agree": 3, "disagree": 0}, "on_each_pair's_order": {"agree": 2, "disagree": 0, "too_close_to_tell": 1}, "mean_difference": -0.00333, "mean_absolute_difference_as_percent_of_the_mean_size": 7.8, "mean_absolute_difference_in_changes_between_members_as_percent_of_their_mean_size": 8.3}}}]}